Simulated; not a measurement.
{"formula": "CeYP2", "space_group": "R-3m", "property": "relaxed structure and formation energy", "method": {"name": "r²SCAN", "program": "dft", "known_error": "On compounds other than oxides and halides in our tests, it missed measured formation enthalpies by 0.06 eV per atom and volumes by 1.6% on average. Its competing phases and elements may have used any of our builds. Put on one zero, their energies agreed within 0.13 meV per atom in nine of ten, but about one magnetic run in fifty ended in another state."}, "notes": ["A learned potential took the relaxation's first steps, and DFT finished it. No distortion of lower symmetry was looked for, except any that an order of spins or orbitals brings, so the crystal may be unstable against one.", "The hull is built from a list of measured and predicted phases of these elements, in the same method. Most of those were relaxed by a learned potential and then loosely by DFT, which in a few left the potential's cell as it was.", "In our tests the cohesive energies of 22 transition metals missed by 0.4 eV per atom on average, and a compound carries its elements' errors in proportion.", "The states at the Fermi level are averaged over about 0.1 eV.", "Our list of phases has no other structure of this formula, so none was compared.", "r²SCAN leaves the 4f electron of trivalent Ce at the Fermi level, which can make an insulator a metal. A partly filled 4f shell has several states in r²SCAN, and a calculation can end in one that is up to 0.1 eV per atom above the lowest.", "r²SCAN can give a metal moments that are too large, or that the real one lacks, and can choose the wrong order.", "The moment on Ce is the spin alone, without the orbital moment, which opposes the spin and is usually larger."], "caution": "Some of these results are doubtful; see the notes after them.", "structure": {"cell": {"a": 4.1, "c": 20.07}, "sites": [["Ce", "3a", 0, 0, 0], ["Y", "3b", 0, 0, 0.5], ["P", "6c", 0, 0, 0.2475]], "relaxed_in": "r²SCAN", "before_relaxation": {"source": "a calculated one from the Alexandria database", "space_group": "R-3m", "cell": {"a": 4.053, "c": 19.803}, "sites": [["Ce", "3a", 0, 0, 0], ["Y", "3b", 0, 0, 0.5], ["P", "6c", 0, 0, 0.2492]]}}, "values": {"formation_energy_eV_per_atom": -1.818, "energy_above_hull_meV_per_atom": 1, "cohesive_energy_eV_per_atom": 5.53, "band_gap_eV": 0.0, "states_at_fermi_level_per_eV_per_atom": 0.78, "unenhanced_sommerfeld_coefficient_mJ_per_K2_per_mol_of_atoms": 1.83, "density_g_per_cm3": 4.96, "volume_Å3_per_atom": 24.35, "magnetic_order": "ferromagnetic", "kind_of_order_is_decided_in_this_method": false, "net_moment_μB_per_formula_unit": 0.85, "dimensions_of_bonding": 3, "is_polar": false, "nearest_neighbours_Å": {"Y–P": 2.87, "Ce–P": 2.93}, "neighbours": {"Ce": "6 P at 2.93 Å [CeP₆ octahedron]", "Y": "6 P at 2.87 Å [YP₆ octahedron]", "P": "3 Y at 2.87 Å and 3 Ce at 2.93 Å"}, "lowest_mixture_of_other_formulas": [{"formula": "CeP", "space_group": "Fm-3m", "share_of_atoms": 0.5, "formation_energy_eV_per_atom": -1.767, "structure_is_from": "the Materials Project"}, {"formula": "YP", "space_group": "Fm-3m", "share_of_atoms": 0.5, "formation_energy_eV_per_atom": -1.872, "structure_is_from": "the Materials Project"}], "energy_above_that_mixture_meV_per_atom": 1}, "notes_on_the_results": {"notes": ["Through its 6 P, Ce shares edges with 6 Ce and 6 Y, and corners with 6 Y. Through its 6 P, Y shares edges with 6 Ce and 6 Y, and corners with 6 Ce.", "The formation energy is relative to fcc Ce, hcp Y (ferromagnetic in r²SCAN, unlike the real metal; the moments lower that metal by about 40 meV per Y atom) and black P (measured enthalpies usually start from red P or else from white P, which lies higher).", "The relaxed crystal is itself among the listed phases, one from Alexandria.", "The magnetic order is undecided, since the lowest states are too close to rank with confidence."]}, "run_times": {"relaxation_and_ground_state": ["The learned potential PET-MAD, first guess at the structure, which DFT may not use (4 atoms): 12 s on 4 vCPUs (AMD EPYC).", "r²SCAN single point, 5 runs: from 8 s (4 atoms, 500 k-points, light settings) to 18 s (8 atoms, 256 k-points, spin-polarised, light settings) on 4 vCPUs (Intel Xeon), summing to 59 s.", "r²SCAN single point, 5 runs (spin-polarised): from 13 s (8 atoms, 250 k-points, light settings) to 41 s (16 atoms, 128 k-points, light settings) on 16 vCPUs (Intel Xeon), summing to 2.1 min.", "r²SCAN relaxation, 2 runs (4 atoms, spin-polarised): 16 s (500 k-points, 5 steps) and 19 s (2,048 k-points, 4 steps) on 16 vCPUs (Intel Xeon).", "r²SCAN single point with band energies (4 atoms, 2,048 k-points, bands at 213 k-points, spin-polarised): 18 s on 16 vCPUs (Intel Xeon).", "Together these used 53 vCPU-minutes."]}}